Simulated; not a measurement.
{"property": "adsorption energy", "adsorbate": "HMe-amd", "adsorbate_name": "N,N'-dimethylacetamidine", "adsorbate_formula": "C4H10N2", "surface": "α-cristobalite SiO₂(101) with 4.9 single silanols per nm²", "series": ["Adsorption of HMe-amd on the metals, nitrides and oxides that meet in selective deposition, changing the surface"], "definition": "The energy of the slab with one adsorbate, less those of the relaxed clean slab and the free adsorbate, so that a negative one means binding. It has no zero-point, thermal or spin–orbit term.", "method": "Plane-wave PAW DFT, with a dipole correction and Gaussian smearing of 0.01 eV, extrapolated to none. r²SCAN+rVV10 relaxed the slabs at a cutoff of 570 eV with the Γ point. rev-vdW-DF2, RPBE-D3, HSE06-D3 and ωB97M-V are self-consistent single points on those structures, at 510 eV (570 for ωB97M-V). D3 is the dftd3 library's, with zero damping for RPBE and Becke–Johnson damping for HSE06. The free adsorbate is in a box, at Γ, relaxed from a conformer that the learned potential OrbMol chose. The DFT code's cutoffs are the middle of a smooth edge, and its single points have its search for lower electronic states. The slab's runs have no spin, and that with the adsorbate was tested for a magnetic state.", "slab": "The slab was cut from the bulk crystal, with two sheets of tetrahedra. Its lowest layers are held at the bulk's places, and their cut bonds are capped with H. Its top was annealed with the learned potential PET-MAD-S 1.6, and r²SCAN+rVV10 then chose among several forms. Its cell has 64 O, 32 Si and 16 H, and one adsorbate on one side, which is 0.61 per nm².", "search": "The learned potential PET-MAD with D3 and another learned potential proposed poses from 240 starts and 48 further moves. DFT took a few steps in 12 trials, and went on to relax 4. The search was for the whole molecule, and didn't look for its reactions, whose products may lie much lower. Starts were put in contact, so a barrier may lie between the gas and a structure here.", "known_errors": "Against 14 measured energies of small molecules on hydroxylated silica, r²SCAN+rVV10 failed our check. It missed them by 0.51 eV on average (95% of their mean), mostly binding too strongly, and changes between like cases by 0.30 eV (326%). The other methods' errors in the energies were 83% in rev-vdW-DF2, 78% in RPBE-D3, 101% in HSE06-D3 and 93% in ωB97M-V. All but one of those cases set a powder against the best site of a small patch of glass, which has deep hollows and strained Si. They leave out additions across a Si–O bond, by a rule made after the first results. On quartz, the one crystal, r²SCAN+rVV10's error was 5%. In 76 adsorptions of molecules on silicon and, less often, its oxide and nitride, mostly weak ones, the mean differences from our values corrected to CCSD(T) were 8% (0.05 eV) for r²SCAN+rVV10, 10% for rev-vdW-DF2, 12% for ωB97M-V, 15% for RPBE-D3 and 17% for HSE06-D3. In 70 random cases, two searches that were at least as thorough as this one differed by over 0.05 eV in five (by up to 1.2 eV, or about 50%), and in a sixth only one of them found a minimum with the molecule whole. So a lower structure is missed in a few per cent or more. In 25 cases, 1.3 to 2 times the area moved the energy by 0.02 eV on average (1%), and 0.19 at most. In 27 cases on nine crystalline faces, a slab half as thick again moved it by 0.01 eV on average (1%) and 0.08 at most, but on rutile TiO₂(110) the thickness moved it by up to 0.3 eV (12%).", "adsorption_energy_eV": {"r²SCAN+rVV10": -1.26, "rev-vdW-DF2": -1.19, "RPBE-D3": -1.15, "HSE06-D3": -1.23, "ωB97M-V": -1.16}, "agreement": "The 5 functionals agree on the sign. They span 0.11 eV, or 9% of r²SCAN+rVV10's value.", "lower_product_from_another_start": {"about": "So in r²SCAN+rVV10 the whole adsorbate is at best metastable. The barrier to this wasn't calculated and may be high, and other products may lie lower.", "binding": "It has become C4H11N2 (with H from the slab, with no bond to the surface). Within the slab 1 O–H bond opened.", "energy_from_the_same_zero_eV": {"r²SCAN+rVV10": -1.35, "rev-vdW-DF2": -1.31, "RPBE-D3": -1.26, "HSE06-D3": -1.3, "ωB97M-V": -1.29}}, "log10_of_the_desorption_rate_per_s": {"about": "Only an estimate, which takes the binding energy for the barrier. Its prefactor of 1e16 per second is assumed, and could be off by two or three powers of ten. Each 0.1 eV of error in the energy is about another, and r²SCAN+rVV10 mostly binds too strongly, so the true rate is probably higher, and may lie outside the range. A reaction may come first.", "150 °C": {"r²SCAN+rVV10": 1, "range_over_the_functionals": [1, 2]}, "300 °C": {"r²SCAN+rVV10": 5, "range_over_the_functionals": [5, 6]}}, "in_r²SCAN+rVV10": {"geometry": {"about": "A bond here is a distance within 0.4 Å of the sum of two covalent radii, or 0.3 Å with H.", "binding": "No atom of it is within bonding distance of the surface. It accepts 1 hydrogen bond.", "hydrogen_bonds_ang": [{"surface O–H···N": 1.43}], "height_of_its_lowest_C_over_the_outermost_O_ang": 1.28, "its_most_changed_bonds_free_and_adsorbed_ang": {"C–N": [[1.371, 1.344], [1.28, 1.301], [1.446, 1.455], [1.446, 1.445]]}, "largest_move_in_the_slab_but_for_H_ang": {"O": 0.45}, "shortest_distance_to_its_periodic_images_ang": 7.65}, "parts_of_the_energy_eV": {"straining_the_slab": 0.64, "straining_the_adsorbate": 0.06, "joining_the_two_in_those_shapes": -1.96}, "rVV10's_term_within_the_whole_eV": -0.35, "bader_charges_e": {"net_on_the_adsorbate's_atoms": 0.13, "at_its_closest_bonds_before_and_after": {"surface H (which had bonds to 1 O)": [0.62, 0.61], "adsorbate N (which had bonds to 2 C)": [-1.24, -1.28]}}, "dipole_of_the_free_adsorbate_debye": 2.51, "shift_of_the_vacuum_level_on_adsorption_eV": -0.4, "other_relaxed_structures": [{"binding": "No atom of it is within bonding distance of the surface. It accepts 1 hydrogen bond.", "energy_from_the_same_zero_eV": -1.17}], "structure": {"about": "In Å, from the slab's nearest atom, with z along the outward normal.", "cell_ang": [[12.857, 0.0, 0.0], [-2.052, 12.692, 0.0], [0.0, 0.0, 29.0]], "adsorbate": ["C 0.76 -1.90 1.17", "N -0.37 -1.02 0.93", "C -1.58 -1.50 1.03", "C -1.88 -2.93 1.33", "N -2.65 -0.69 0.92", "C -2.54 0.74 0.77", "H 1.67 -1.31 1.10", "H 0.72 -2.34 2.17", "H 0.83 -2.71 0.44", "H -1.21 -3.60 0.79", "H -1.75 -3.12 2.39", "H -2.91 -3.18 1.06", "H -3.54 -1.13 0.75", "H -2.07 1.03 -0.17", "H -1.94 1.16 1.58", "H -3.54 1.17 0.80"], "nearest_atoms_of_the_slab": ["H 0.00 0.00 0.00", "O -5.23 -2.20 -0.40", "O 0.38 0.61 -0.84", "O -1.80 -5.65 -0.56", "O -2.74 1.71 -2.53", "H 2.65 0.74 -0.33", "O -3.94 -0.58 -1.88", "H -2.41 3.73 -0.60", "O -0.24 -3.86 -1.84", "H 3.84 -1.77 -0.66", "O -1.41 -0.51 -2.58", "H 0.14 2.94 -0.49", "Si -2.87 0.13 -2.85", "Si -1.50 -4.87 -1.96", "O 0.93 -1.52 -2.38", "O -3.34 3.73 -0.89", "H -5.96 -2.78 -0.17", "Si -5.18 -1.62 -1.91", "Si 0.14 -0.11 -2.27", "O 3.60 0.74 -0.54", "H -1.54 -6.58 -0.50", "Si 0.80 -3.07 -2.81", "H -4.25 -5.74 -0.49", "O 4.01 -2.70 -0.81", "Si -3.60 3.06 -2.36", "O -0.19 3.84 -0.57", "O -2.82 -4.01 -2.29", "O 2.26 -3.72 -2.63"]}}, "orbital_levels_from_the_vacuum_eV": {"about": "A thin slab's edges differ from a thick crystal's, and may be those of either face. An empty level within 1.2 eV of the vacuum is left out.", "r²SCAN+rVV10": {"clean_slab_over_the_whole_zone": {"highest_filled": -8.31, "lowest_empty": -1.59}, "free_adsorbate": {"highest_filled": -5.18}, "with_the_adsorbate_on_the_mesh": {"highest_filled": -5.86, "shares_of_those_on_the_adsorbate": [0.95]}}, "HSE06": {"clean_slab_over_the_whole_zone": {"highest_filled": -9.17, "lowest_empty": -1.4}, "free_adsorbate": {"highest_filled": -5.8}, "with_the_adsorbate_on_the_mesh": {"highest_filled": -6.46, "shares_of_those_on_the_adsorbate": [0.95]}}}, "runs_below": "They are those on the slab with its adsorbate, and any that ran out of memory. The references' had like inputs, and are left out with their warnings. The first steps were stopped after six on purpose, which the DFT code can call a failure.", "run_times": ["relaxations with a learned potential, and not DFT (128 atoms): 34 s on one shared H100.", "search for poses with the learned potential PET-MAD-S 1.6.0 and D3 (128 atoms): 1,978 s on 16 vCPUs (AMD EPYC).", "r²SCAN+rVV10 first steps from several poses in the DFT code, 4 runs (128 atoms): 234 to 526 s each on 8 vCPUs (AMD EPYC, Intel Xeon).", "r²SCAN+rVV10 relaxation, 4 runs (128 atoms): 418 to 783 s each on 8 vCPUs (Intel Xeon).", "r²SCAN+rVV10 single point, 3 runs (128 atoms): 132 to 319 s each on 8 vCPUs (AMD EPYC).", "rev-vdW-DF2 and RPBE single points, 2 runs (128 atoms): 51 to 62 s each on 8 vCPUs (AMD EPYC).", "HSE06 single point, 2 runs (128 atoms): 12 to 13 s each on one H200.", "ωB97M-V single point, 2 runs (128 atoms): 19 to 20 s each on one H200."]}